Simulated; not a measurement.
{"formula": "SeO2", "space_group": "P4_12_12", "property": "infrared spectrum", "method": {"name": "r²SCAN, from the harmonic vibrations at Γ and the Born charges", "program": "our DFT code", "known_error": "In our tests of r²SCAN on 200 measured infrared and Raman lines of 41 crystals, half of the frequencies were within 1.6% and nine in ten within 7%, soft ones worst, but no intensity was compared with a measurement."}, "notes": ["By symmetry, the optical modes are 4A1 + 5B1 + 4B2, seen in Raman spectra alone; 4A2, seen in infrared spectra alone; and 8E, seen in both Raman and infrared spectra.", "Only a few kinds of bond are examined in naming a mode's motion, so it may also stretch others.", "The lines are at their harmonic, transverse frequencies, and a negative one is imaginary. Stability away from Γ wasn't calculated. Intensities are areas, averaged over directions and for a mole of the formula as it's written. A relative one has the largest as 100, and is null where symmetry forbids the line. Brackets give the direction of the field that is absorbed. Only the main shares of the kinetic energy are given.", "The remaining notes are on the crystal's structure and ground state.", "The gap in r²SCAN is typically 20 to 30% too narrow, by our tests."], "caution": "Some of these results are doubtful; see the notes after them.", "values": {"infrared_active_lines": 12, "strongest_line_cm-1": null, "as_calculated_for_the_unstable_structure": {"strongest_line_cm-1": 691, "its_intensity_km_per_mol": 979, "total_intensity_km_per_mol": 3145, "highest_polar_longitudinal_frequency_cm-1": 870, "lines": [{"frequency_cm-1": -87, "symmetry": "B1", "relative_intensity": null, "raman_active": true, "kinetic_energy": "Se 86%", "motion": "shifts SeO₂ groups"}, {"frequency_cm-1": -77, "symmetry": "A2 (∥ c)", "relative_intensity": 19, "raman_active": false, "kinetic_energy": "Se 90%", "motion": "shifts SeO₂ groups"}, {"frequency_cm-1": 67, "symmetry": "B1", "relative_intensity": null, "raman_active": true, "kinetic_energy": "O 65%, Se 35%", "motion": "shifts SeO₂ groups"}, {"frequency_cm-1": 126, "symmetry": "E (⊥ c)", "relative_intensity": 1, "raman_active": true, "kinetic_energy": "O 67%, Se 33%", "motion": "shifts SeO₂ groups"}, {"frequency_cm-1": 151, "symmetry": "A1", "relative_intensity": null, "raman_active": true, "kinetic_energy": "Se 69%, O 31%", "motion": "shifts SeO₂ groups"}, {"frequency_cm-1": 153, "symmetry": "E (⊥ c)", "relative_intensity": 57, "raman_active": true, "kinetic_energy": "Se 76%, O 24%", "motion": "shifts SeO₂ groups"}, {"frequency_cm-1": 179, "symmetry": "B2", "relative_intensity": null, "raman_active": true, "kinetic_energy": "Se 83%, O 17%", "motion": "shifts SeO₂ groups"}, {"frequency_cm-1": 191, "symmetry": "B1", "relative_intensity": null, "raman_active": true, "kinetic_energy": "O 63%, Se 37%", "motion": "turns SeO₂ groups"}, {"frequency_cm-1": 200, "symmetry": "B1", "relative_intensity": null, "raman_active": true, "kinetic_energy": "O 84%, Se 16%", "motion": "turns SeO₂ groups"}, {"frequency_cm-1": 205, "symmetry": "E (⊥ c)", "relative_intensity": 0, "raman_active": true, "kinetic_energy": "O 59%, Se 41%", "motion": "shifts SeO₂ groups"}, {"frequency_cm-1": 210, "symmetry": "A1", "relative_intensity": null, "raman_active": true, "kinetic_energy": "O 89%", "motion": "turns SeO₂ groups"}, {"frequency_cm-1": 217, "symmetry": "A2 (∥ c)", "relative_intensity": 13, "raman_active": false, "kinetic_energy": "O 96%", "motion": "turns SeO₂ groups"}, {"frequency_cm-1": 261, "symmetry": "B2", "relative_intensity": null, "raman_active": true, "kinetic_energy": "O 99%", "motion": "turns SeO₂ groups"}, {"frequency_cm-1": 296, "symmetry": "E (⊥ c)", "relative_intensity": 0, "raman_active": true, "kinetic_energy": "O 87%", "motion": "turns SeO₂ groups"}, {"frequency_cm-1": 324, "symmetry": "E (⊥ c)", "relative_intensity": 18, "raman_active": true, "kinetic_energy": "O 89%", "motion": "turns SeO₂ groups"}, {"frequency_cm-1": 344, "symmetry": "A2 (∥ c)", "relative_intensity": 8, "raman_active": false, "kinetic_energy": "O 92%", "motion": "turns SeO₂ groups"}, {"frequency_cm-1": 405, "symmetry": "E (⊥ c)", "relative_intensity": 16, "raman_active": true, "kinetic_energy": "O 82%, Se 18%", "motion": "bends SeO₂ groups"}, {"frequency_cm-1": 423, "symmetry": "A1", "relative_intensity": null, "raman_active": true, "kinetic_energy": "O 94%", "motion": "bends SeO₂ groups"}, {"frequency_cm-1": 454, "symmetry": "B2", "relative_intensity": null, "raman_active": true, "kinetic_energy": "O 95%", "motion": "bends SeO₂ groups"}, {"frequency_cm-1": 686, "symmetry": "B1", "relative_intensity": null, "raman_active": true, "kinetic_energy": "O 74%, Se 26%", "motion": "stretches Se–O antisymmetrically"}, {"frequency_cm-1": 691, "symmetry": "A2 (∥ c)", "relative_intensity": 100, "raman_active": false, "kinetic_energy": "O 74%, Se 26%", "motion": "stretches Se–O antisymmetrically"}, {"frequency_cm-1": 723, "symmetry": "E (⊥ c)", "relative_intensity": 78, "raman_active": true, "kinetic_energy": "O 79%, Se 21%", "motion": "stretches Se–O"}, {"frequency_cm-1": 726, "symmetry": "A1", "relative_intensity": null, "raman_active": true, "kinetic_energy": "O 86%", "motion": "stretches Se–O symmetrically"}, {"frequency_cm-1": 850, "symmetry": "E (⊥ c)", "relative_intensity": 11, "raman_active": true, "kinetic_energy": "O 84%, Se 16%", "motion": "stretches Se–O"}, {"frequency_cm-1": 862, "symmetry": "B2", "relative_intensity": null, "raman_active": true, "kinetic_energy": "O 90%", "motion": "stretches Se–O symmetrically"}]}}, "structure": {"cell": {"a": 4.967, "c": 7.152}, "sites": [["Se", "4a", 0.0624, 0.0624, 0], ["O", "8b", 0.1452, 0.253, 0.183]], "relaxed_in": "r²SCAN", "starting_structure": "a calculated one from the Alexandria database"}, "ground_state": {"method": "r²SCAN", "program": "our DFT code", "energy_above_hull_meV_per_atom": 57, "magnetic_order": "none"}, "repeats": [{"of": "the infrared spectrum", "report": ["Where the record gives no value, any figure that this repeat has for it isn't a value either.", "The force constants were calculated again, by displacements in VASP with r²SCAN, on the first calculation's structure, with no atom relaxed again. The highest mode lies at 875 cm⁻¹. The lowest lies at 75i."]}], "notes_on_the_results": {"notes": ["No line or strength counts as a value, since the structure is unstable.", "The Born charges, as means over directions and each element's atoms, are 4.10 for Se and −2.05 for O. A line's dipole needn't follow from the mean Born charges, since their principal values run from 2.25 to 5.84 for Se and from −4.14 to −0.79 for O.", "An imaginary frequency means that in r²SCAN the crystal would distort along that vibration. Moving the atoms along the vibration at 87i cm⁻¹ would lower the space group to P2_12_12_1.", "The remaining notes are on the crystal's structure and ground state.", "The crystal lies 57 meV per atom above another structure of this formula, a measured one (COD 9008418) in space group P4_2/mbc, whose strongest bonds, judged by their lengths, form chains."]}, "run_times": {"this_property": ["Our DFT code, r²SCAN DFPT Γ-point phonons, permittivity and Born charges with their ground state (12 atoms, 96 k-points, further k-points of its own for the field's response): 40 s on 16 vCPUs (Intel Xeon)."]}}